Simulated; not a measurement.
{"formula": "MgBeS2", "space_group": "Cm", "property": "Seebeck coefficient against doping and temperature", "of": {"carriers": "electrons"}, "method": {"name": "Boltzmann equation at a constant relaxation time, on HSE06's bands with spin–orbit coupling, as our own script fitted them to its levels and r²SCAN's", "program": "The DFT code and BoltzTraP2 26.3.1", "known_error": "In our only tests with gaps over 1 eV in r²SCAN, on three oxides and TiCoSb, whose gaps reach 2.2 eV, it fell short of all 14 measured coefficients, typically by a third."}, "notes": ["BoltzTraP2 interpolated the bands from 564 k-points that symmetry leaves distinct, and misses further points near the edges by about 1 meV.", "Each mass is that of one parabolic band with as many electrons and the same conductivity or Seebeck coefficient.", "The values without an axis are for grains of all orientations side by side. In so low a symmetry the axes are the conductivity's principal ones, which are found anew at each doping and temperature.", "While one sign of carrier conducts, the coefficient depends on how the relaxation time changes with energy, and not on its length. The second set of values has scattering in proportion to the density of states, which in doped crystals missed measurements by more, nearly always falling short, and sometimes had the wrong sign.", "The highest power factor is sought among the dopings of 10¹⁷ to 10²¹ per cm³ that give the coefficient the carriers' own sign, and leave the Fermi level within 0.5 eV of the gap.", "Doping only moves the Fermi level in the static crystal's bands, which is crude at 10²¹ per cm³. Phonon drag and polarons are left out, and whether the crystal can be so doped or so heated isn't calculated.", "The remaining notes are on the crystal's structure and ground state.", "The gap in r²SCAN is typically 20 to 30% too narrow, by our tests."], "structure": {"cell": {"a": 12.232, "b": 3.672, "c": 6.567, "beta": 99.01}, "sites": [["Mg", "2a", 0, 0, 0], ["Mg", "2a", 0.2405, 0, 0.7218], ["Be", "2a", 0.4886, 0, 0.478], ["Be", "2a", 0.7478, 0, 0.2447], ["S", "2a", 0.2009, 0, 0.0758], ["S", "2a", 0.4408, 0, 0.772], ["S", "2a", 0.6644, 0, 0.5063], ["S", "2a", 0.9237, 0, 0.3229]], "relaxed_in": "r²SCAN", "starting_structure": "a calculated one from the Alexandria database"}, "values": {"net_doping_per_cm3": [1e+18, 1e+19, 1e+20, 1e+21], "seebeck_coefficient_microvolt_per_K": {"300 K": [-497, -302, -126, -30], "600 K": [-586, -389, -199, -58], "900 K": [-638, -440, -246, -85]}, "seebeck_coefficient_with_scattering_by_density_of_states_microvolt_per_K": {"300 K": [-448, -255, -92, -16], "600 K": [-538, -341, -156, -35], "900 K": [-589, -392, -200, -55]}, "seebeck_coefficient_by_axis_microvolt_per_K": {"best conducting": {"300 K": [-498, -302, -126, -33], "600 K": [-588, -391, -202, -64], "900 K": [-642, -444, -251, -91]}, "second": {"300 K": [-498, -302, -127, -34], "600 K": [-590, -392, -203, -65], "900 K": [-644, -446, -253, -93]}, "third": {"300 K": [-496, -300, -123, -17], "600 K": [-580, -383, -192, -38], "900 K": [-625, -427, -232, -60]}}, "conductivity_over_relaxation_time_1e18_per_ohm_m_s": {"300 K": [0.06, 0.6, 5.9, 51], "600 K": [0.058, 0.58, 5.8, 50], "900 K": [0.056, 0.56, 5.5, 49]}, "conductivity_over_relaxation_time_by_axis_1e18_per_ohm_m_s": {"best conducting": {"300 K": [0.066, 0.66, 6.6, 59], "600 K": [0.065, 0.65, 6.4, 59], "900 K": [0.063, 0.63, 6.3, 58]}, "second": {"300 K": [0.06, 0.6, 6.0, 57], "600 K": [0.059, 0.59, 5.9, 56], "900 K": [0.058, 0.58, 5.8, 55]}, "third": {"300 K": [0.054, 0.54, 5.2, 37], "600 K": [0.051, 0.51, 5.0, 35], "900 K": [0.047, 0.47, 4.5, 33]}}, "fermi_level_above_the_conduction_band_bottom_eV": {"300 K": [-0.08, -0.02, 0.07, 0.33], "600 K": [-0.22, -0.1, 0.04, 0.32], "900 K": [-0.38, -0.2, -0.01, 0.31]}, "conductivity_mass_in_electron_masses": {"300 K": [0.47, 0.47, 0.48, 0.55], "600 K": [0.48, 0.48, 0.49, 0.56], "900 K": [0.5, 0.5, 0.51, 0.58]}, "seebeck_mass_in_electron_masses": {"300 K": [1.0, 1.0, 1.0, 0.98], "600 K": [1.0, 1.0, 1.0, 0.99], "900 K": [1.0, 1.0, 1.0, 0.99]}, "highest_power_factor_over_relaxation_time_1e10_W_per_m_K2_s": {"300 K": 9.4, "600 K": 25, "900 K": 42}, "doping_at_that_power_factor_per_cm3": {"300 K": 9e+19, "600 K": 2e+20, "900 K": 4e+20}, "seebeck_coefficient_at_that_power_factor_microvolt_per_K": {"300 K": -131, "600 K": -141, "900 K": -147}, "gap_of_these_bands_eV": 4.29}, "ground_state": {"method": "r²SCAN", "program": "dft", "energy_above_hull_meV_per_atom": 82, "magnetic_order": "none"}, "notes_on_the_results": {"notes": ["The bands are r²SCAN's, corrected by a fit to HSE06's own levels at 61 k-points. Near the edges the fit misses a point that is left out of it by about 2 meV, on average.", "The bands have a gap of 4.29 eV, against a gap of 3.77 eV in r²SCAN with spin–orbit coupling.", "Within 0.3 eV of their bottom, the conduction bands have minima at the zone-boundary point k = (0.5, 0.5, −0.5) (2 valleys) and at the zone-boundary point k = (1, 0, 0) (one valley). Here k is in the reciprocal axes of the conventional cell. Valleys with a barrier of under 15 meV between them count as one."]}, "run_times": {"this_property": ["r²SCAN+SOC single point with band energies, 6 runs (8 atoms, 72 k-points): from 6 s (bands at 13 k-points) to 36 s (bands at 134 k-points) on 16 vCPUs, summing to 1.9 min.", "Gaussian-process model of a hybrid's correction to the bands, 3 runs: 4 to 7 s each on 4 vCPUs (Intel Xeon), summing to 16 s.", "HSE06+SOC single point with band energies, 2 runs (8 atoms, 36 k-points, light settings): 54 s (bands at 20 k-points) and 66 s (bands at 28 k-points) on 16 vCPUs.", "BoltzTraP2, band interpolation and Boltzmann transport (8 atoms, 16 bands, 564 irreducible k-points): 11 s on 4 vCPUs (Intel Xeon).", "BoltzTraP2, band interpolation and search for valleys (8 atoms, 16 bands, 564 irreducible k-points): 7 s on 4 vCPUs (Intel Xeon).", "Together these used 64 vCPU-minutes."]}}